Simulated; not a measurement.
{"formula": "V2MoCr8", "space_group": "C2/m", "property": "relaxed structure and formation energy", "method": {"name": "r²SCAN", "program": "dft", "known_error": "On magnetic metals in our tests, it missed measured formation enthalpies by 0.08 eV per atom and volumes by 2% on average. Its competing phases and elements may have used any of our builds. Put on one zero, their energies agreed within 0.13 meV per atom in nine of ten, but about one magnetic run in fifty ended in another state."}, "notes": ["A learned potential took the relaxation's first steps, and DFT finished it. No distortion of lower symmetry was looked for, except any that an order of spins or orbitals brings, so the crystal may be unstable against one.", "The hull is built from a list of measured and predicted phases of these elements, in the same method. Most of those were relaxed by a learned potential and then loosely by DFT, which in a few left the potential's cell as it was.", "In our tests the cohesive energies of 22 transition metals missed by 0.4 eV per atom on average, and a compound carries its elements' errors in proportion.", "The states at the Fermi level are averaged over about 0.1 eV.", "A label such as Cr1 counts that element's sites, in the structure's order.", "The formation energy is relative to bcc V, bcc Mo and antiferromagnetic bcc Cr.", "Our list of phases has no other structure of this formula, so none was compared.", "r²SCAN puts the magnetic metals Cr, Fe and Co too low in energy beside many of their compounds, so one that has been made can seem unstable, most of all where that element is among its competing phases. In our tests, the formation energies of CoSb, Co₂P, Zr₂Co, HfCo₂, FeGe, FeSi and Cr₃Si lay about 0.1 to 0.2 eV per atom above measured ones, but those of Pt's alloys with Cr or Fe (CrPt₃, FePt, FePt₃ and Fe₃Pt) lay about as far below.", "r²SCAN can give a metal moments that are too large, or that the real one lacks, and can choose the wrong order."], "structure": {"cell": {"a": 15.218, "b": 2.956, "c": 6.694, "beta": 105.47}, "sites": [["V", "4i", 0.2726, 0, 0.362], ["Mo", "2a", 0, 0, 0], ["Cr", "4i", 0.0909, 0, 0.4574], ["Cr", "4i", 0.1828, 0, 0.9088], ["Cr", "4i", 0.3635, 0, 0.819], ["Cr", "4i", 0.455, 0, 0.2749]], "relaxed_in": "r²SCAN", "before_relaxation": {"source": "a calculated one from the Alexandria database", "space_group": "C2/m", "cell": {"a": 14.836, "b": 2.905, "c": 6.506, "beta": 105.35}, "sites": [["V", "4i", 0.2734, 0, 0.36], ["Mo", "2a", 0, 0, 0], ["Cr", "4i", 0.0902, 0, 0.4559], ["Cr", "4i", 0.1821, 0, 0.911], ["Cr", "4i", 0.3613, 0, 0.8166], ["Cr", "4i", 0.4538, 0, 0.2805]]}}, "values": {"formation_energy_eV_per_atom": 0.057, "energy_above_hull_meV_per_atom": 86, "cohesive_energy_eV_per_atom": 3.84, "band_gap_eV": 0.0, "states_at_fermi_level_per_eV_per_atom": 0.49, "unenhanced_sommerfeld_coefficient_mJ_per_K2_per_mol_of_atoms": 1.15, "density_g_per_cm3": 7.02, "volume_Å3_per_atom": 13.19, "magnetic_order": "antiferromagnetic", "kind_of_order_is_decided_in_this_method": true, "net_moment_μB_per_formula_unit": 0.0, "dimensions_of_bonding": 3, "is_polar": false, "nearest_neighbours_Å": {"Cr–Cr": 2.55, "Mo–Cr": 2.57, "V–Cr": 2.57}, "neighbours": {"V": "10 Cr (6 at 2.57, 2 at 2.98 and 2 at 3.00 Å) and 4 V (2 at 2.60 and 2 at 2.96 Å)", "Mo": "12 Cr (4 at 2.57, 4 at 2.59 and 4 at 3.00 Å) and 2 Mo at 2.96 Å", "Cr1": "10 Cr (6 at 2.56 to 2.60 and 4 at 2.96 to 2.97 Å), 3 V (2 at 2.57 and 1 at 3.00 Å) and 1 Mo at 3.00 Å", "Cr2": "10 Cr (6 at 2.55 to 2.59 and 4 at 2.96 to 2.97 Å), 3 V (2 at 2.57 and 1 at 2.98 Å) and 1 Mo at 3.00 Å", "Cr3": "3 V (2 at 2.57 and 1 at 3.00 Å), 2 Mo at 2.57 Å and 9 Cr (4 at 2.59 to 2.60 and 5 at 2.96 to 3.00 Å)", "Cr4": "11 Cr (6 at 2.56 to 2.59 and 5 at 2.96 to 3.00 Å), 2 Mo at 2.59 Å and 1 V at 2.98 Å"}, "lowest_mixture_of_other_formulas": [{"formula": "Cr", "share_of_atoms": 0.727}, {"formula": "V3Mo2", "space_group": "R-3m", "share_of_atoms": 0.218, "formation_energy_eV_per_atom": -0.121, "structure_is_by_analogy": true}, {"formula": "V14Mo", "space_group": "P-1", "share_of_atoms": 0.054, "formation_energy_eV_per_atom": -0.04, "structure_is_from": "our own calculations"}], "energy_above_that_mixture_meV_per_atom": 86}, "run_times": {"relaxation_and_ground_state": ["The learned potential PET-OMat, first guess at the structure, which DFT may not use (11 atoms): 10 s on 4 vCPUs (AMD EPYC).", "r²SCAN single point, 2 runs (11 atoms, 80 k-points, spin-polarised): 2.1 to 2.6 min each on 4 vCPUs (AMD EPYC).", "r²SCAN single point, 4 runs (11 atoms, spin-polarised, light settings): from 78 s (405 k-points) to 2.5 min (392 k-points) on 16 vCPUs (AMD EPYC), summing to 7.4 min.", "r²SCAN relaxation, 8 runs: from 12 s (11 atoms, 360 k-points, 5 steps) to 64 s (22 atoms, 160 k-points, spin-polarised, 7 steps) on 16 vCPUs (AMD EPYC), summing to 4.7 min.", "r²SCAN single point, 2 runs (11 atoms, light settings): 20 s (392 k-points) and 21 s (405 k-points) on 4 vCPUs (AMD EPYC).", "r²SCAN single point, 76 runs: from 9 s (11 atoms, 450 k-points, light settings) to 77 s (22 atoms, 196 k-points, spin-polarised, light settings) on 16 vCPUs (AMD EPYC), summing to 37 min.", "r²SCAN single point with band energies (22 atoms, 324 k-points, bands at 222 k-points, spin-polarised): 2.1 min on 16 vCPUs (AMD EPYC).", "Together these used 14 vCPU-hours."]}}